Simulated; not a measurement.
{"reaction": "Mo(NMe2)4 + H2O → Mo(NMe2)3(OH) + HNMe2", "what": "Exchange of NMe2 in tetrakis(dimethylamido)molybdenum with H2O, in the gas", "ligands": {"NMe2": "dimethylamido", "OH": "hydroxo"}, "about": "Each species is calculated as one uncharged molecule in vacuum, in its lowest form found, whatever its form in a real solid, liquid or vapour. Molecules are chosen to fill series, and some have never been made.", "series": ["Exchange of NMe2 in M(NMe2)4 with H2O, in the gas", "Exchange of NMe2 in Mo(NMe2)4 with a co-reactant, in the gas"], "method": {"program": "The DFT code, in Gaussian basis sets, with all electrons and scalar relativity (X2C).", "structures": "Shapes, conformers and spins were searched with the learned potential OrbMol-v2. The lowest few of each spin were then relaxed in PBE0-D3(BJ), which also gave the harmonic vibrations. That used x2c-TZVPPall on C and H, and the energies' basis on other atoms.", "energies": "Single points on those structures, each with a search for lower electronic states, in x2c-TZVPPall (quadruple zeta from K on) with added diffuse functions, and with no counterpoise correction. Open shells are unrestricted, and so is a singlet where that lowers it. Each species has the spin that is lowest in ωB97M-V, which is the main method. ωB97M(2) is a double hybrid. Its second-order term can fail badly for a partly filled d shell, above all in the first row.", "CCSD(T)": "On restricted Hartree–Fock orbitals, in x2c-TZVPPall, plus MP2's change on going to x2c-QZVPPall with added diffuse functions. Hf to Hg instead have cc-pwCVTZ-PP and cc-pwCVQZ-PP, with core potentials. The valence is correlated, with any shells just under it, and the rest is frozen. It isn't extrapolated to a complete basis.", "thermal_terms": "An ideal gas at 1 bar, of rigid rotors with PBE0-D3(BJ)'s unscaled harmonic vibrations. The entropy of modes under about 100 cm⁻¹ is damped by Grimme's formula. Only one conformer counts, so entropies and free energies of floppy molecules are rough. All the methods share these terms, and the spin–orbit shift.", "charges_and_bond_orders": "Intrinsic charges and spin populations come from the DFT code's own form of intrinsic atomic orbitals, and bond orders are Wiberg–Mayer indices in similar orbitals.", "spin_orbit_coupling": "Its shift is that of self-consistent two-component PBE0, in a triple-zeta basis with spin–orbit core potentials on heavy atoms. A light degenerate radical has its first-order lowering instead, and a free F, Cl or Br atom has its hydride's shift plus that lowering (an atom's from the DFT code's built-in PBE atom)."}, "check_against_measurements": "This reaction counts as unchecked, as the check had too few cases like it. On 30 measured exchange enthalpies (nearly all the mean, per ligand, of replacing all of a centre's halides, methyls or hydrides with HF or water), ωB97M-V is off by a mean of 5 kJ/mol (11%), and passes the marks that were set beforehand.", "check_of_the_search": "Of 139 random reactions that were searched again, with 2.5 times the effort and other random starts, 0 of 263 species and 2 of 32 saddles came out over 4 kJ/mol lower. The largest fall in a barrier was 41 kJ/mol (13%). The reaction enthalpies moved by a mean of 0.1 kJ/mol (0.04%). That leaves out 1 whose repeat hadn't ended.", "products_less_reactants": {"enthalpy_at_298_K_kJ_per_mol": {"ωB97M-V": -7.4, "PBE0-D3(BJ)": -0.6, "r²SCAN-D4": -5.4, "ωB97M(2)": -2.9, "CCSD(T)": 2.8}, "agreement": "The 5 values leave its sign open, as at least one is within 4 kJ/mol of zero. They span 10 kJ/mol, or 139% of ωB97M-V's.", "its_parts_kJ_per_mol": {"ωB97M-V electronic energy": -11.1, "spin–orbit shift": 0.0, "PBE0-D3(BJ) zero-point energy": 8.4, "heating to 298 K": -4.7}, "PBE0-D3(BJ)_entropy_at_298_K_J_per_mol_K": 41, "ωB97M-V_Gibbs_energy_at_1_bar_kJ_per_mol": {"298 K": -20, "500 K": -29, "700 K": -39}, "D3(BJ)_dispersion's_part_of_PBE0's_value_kJ_per_mol": 14.5}, "barrier": {"path": "One step, in the reactant's spin, in which one molecule of the co-reactant binds to the centre, and passes a hydrogen to the leaving ligand's donor atom. No other mechanism was searched, and one may be faster. Any complex of the two reactants isn't calculated here. Where a Lewis acid meets a base such as NH3 or H2O, the barrier from their complex can be higher by 100 kJ/mol or more.", "search": "It's the lowest found in 40 tries with the learned potential OrbMol-v2, refined in PBE0-D3(BJ). Only the potential's own saddle, which lies close by, was followed downhill to both sides.", "check_against_measurements": "This kind of step is unchecked, as the check had no such case. A check on 9 measured activation energies (of β-hydride elimination from alkyls of B, Al and Ga, and of the decay of SiH4, Si2H6 and GeH4) missed its marks, as only 5 gave a saddle in PBE0. With ωB97M-V added for such saddles, 9 of the same cases give one, and ωB97M-V is off by a mean of 10 kJ/mol (6.3%), and most on Si2H6, whose saddle lies under its products. Its changes between like molecules are 83% off, and too few are clear for a verdict.", "from_the_separate_reactants_to_the_saddle_without_tunnelling": {"enthalpy_at_298_K_kJ_per_mol": {"ωB97M-V": 7.0, "PBE0-D3(BJ)": 8.9, "r²SCAN-D4": 0.7, "ωB97M(2)": 4.6, "CCSD(T)": 4.5}, "agreement": "The 5 values leave its sign open, as at least one is within 4 kJ/mol of zero. They span 8 kJ/mol, or 118% of ωB97M-V's.", "its_parts_kJ_per_mol": {"ωB97M-V electronic energy": 10.5, "spin–orbit shift": 0.0, "PBE0-D3(BJ) zero-point energy": 3.7, "heating to 298 K": -7.2}, "PBE0-D3(BJ)_entropy_at_298_K_J_per_mol_K": -157, "ωB97M-V_Gibbs_energy_at_1_bar_kJ_per_mol": {"298 K": 54, "500 K": 85, "700 K": 114}, "D3(BJ)_dispersion's_part_of_PBE0's_value_kJ_per_mol": -15.6}, "saddle_in_PBE0-D3(BJ)": {"imaginary_wavenumber_cm⁻¹": 924, "breaking": [{"bond": "O–H", "length_Å": 1.221, "order": 0.4}, {"bond": "Mo–N", "length_Å": 2.12, "order": 0.57}], "forming": [{"bond": "N–H", "length_Å": 1.255, "order": 0.44}, {"bond": "Mo–O", "length_Å": 2.318, "order": 0.26}], "moving_hydrogen's_intrinsic_charge_e": 0.33, "centre's_intrinsic_charge_e": 1.16, "atoms_Å": "Mo 0.000 0.000 0.000; C -0.206 2.905 0.690; N 0.518 1.661 0.839; C 1.802 1.883 1.468; H 0.364 3.645 0.112; H -0.412 3.356 1.671; H -1.157 2.732 0.187; H 2.360 0.949 1.537; H 1.675 2.281 2.485; H 2.410 2.611 0.913; C 1.002 -2.768 0.852; N 0.707 -1.382 1.150; C 0.726 -1.164 2.583; H 0.947 -2.942 -0.218; H 0.296 -3.444 1.355; H 2.007 -3.023 1.216; H 1.724 -1.367 2.997; H 0.463 -0.134 2.827; H 0.021 -1.829 3.100; C 0.444 1.515 -2.614; N 0.987 0.428 -1.827; C 2.435 0.444 -1.783; H 0.820 1.482 -3.644; H -0.645 1.442 -2.647; H 0.706 2.494 -2.194; H 2.858 0.385 -2.794; H 2.796 -0.414 -1.214; H 2.820 1.357 -1.313; C -2.580 0.487 1.287; N -1.942 0.049 0.060; C -2.903 -0.630 -0.778; H -1.858 0.968 1.948; H -3.033 -0.352 1.833; H -3.382 1.210 1.080; H -2.525 -0.750 -1.793; H -3.823 -0.035 -0.851; H -3.185 -1.618 -0.389; O -0.118 -1.672 -1.601; H 0.481 -0.701 -2.037; H -0.957 -1.793 -2.043"}}, "rates": {"method": "Transition-state theory for this one path, with no tunnelling or recrossing, for a free precursor molecule in 100 Pa of the co-reactant. It's capped where the step or its reverse would outrun the collisions of hard spheres 5 Å across. Where the two bind by over about 90 kJ/mol, most of the precursor can be held as their complex, and reacts more slowly than this. It's the forward rate alone, in the high-pressure limit, so a small molecule at a reactor's pressure can be far slower, and a surface far faster. The rates aren't checked against measurements, and an error of 10 kJ/mol changes one 8-fold at 300 °C. The methods share their entropies, whose error can be tenfold too, and isn't in the spread.", "200 °C": {"log10_of_the_rate_per_s": {"ωB97M-V": 1.1, "PBE0-D3(BJ)": 0.9, "r²SCAN-D4": 1.8, "ωB97M(2)": 1.4, "CCSD(T)": 1.4}, "spread_across_methods_in_powers_of_ten": 0.9, "in_ωB97M-V": {"set_by": "the saddle", "ΔH_kJ_per_mol": 7, "log10_of_the_prefactor_of_exp(−ΔH/RT)_per_s": 1.9}}, "300 °C": {"log10_of_the_rate_per_s": {"ωB97M-V": 1.4, "PBE0-D3(BJ)": 1.2, "r²SCAN-D4": 1.9, "ωB97M(2)": 1.6, "CCSD(T)": 1.6}, "spread_across_methods_in_powers_of_ten": 0.7, "in_ωB97M-V": {"set_by": "the saddle", "ΔH_kJ_per_mol": 7, "log10_of_the_prefactor_of_exp(−ΔH/RT)_per_s": 2.0}}, "400 °C": {"log10_of_the_rate_per_s": {"ωB97M-V": 1.6, "PBE0-D3(BJ)": 1.4, "r²SCAN-D4": 2.1, "ωB97M(2)": 1.8, "CCSD(T)": 1.8}, "spread_across_methods_in_powers_of_ten": 0.6, "in_ωB97M-V": {"set_by": "the saddle", "ΔH_kJ_per_mol": 8, "log10_of_the_prefactor_of_exp(−ΔH/RT)_per_s": 2.2}}}, "species": [{"species": "Mo(NMe2)4", "name": "tetrakis(dimethylamido)molybdenum", "formula": "C8H24MoN4", "spin": "singlet", "spins_tried": ["singlet", "triplet"], "starts_relaxed": {"by the learned potential": 66, "by DFT, until clearly higher": 3}, "in_PBE0-D3(BJ)": {"bonds_to_the_centre": [{"ligand": "NMe2", "count": 4, "distances_Å": {"Mo–N": 1.934}, "bond_order": 0.99, "relaxed_force_constant_N_per_m": 339, "ligand's_intrinsic_charge_e": -0.28}], "angles_degrees": {"N–Mo–N": [109, 110]}, "centre's_charge_e": {"intrinsic": 1.11, "Bader": 1.9}, "dipole_moment_D": 0.0, "highest_filled_level_eV": -3.98, "orbital_gap_eV": 3.64, "zero_point_energy_kJ_per_mol": 857.1, "entropy_at_298_K_J_per_mol_K": 585, "strongest_harmonic_infrared_bands_[cm⁻¹,km/mol]": [[973, 242], [984, 165], [2972, 979], [3010, 352], [3109, 153]], "atoms_Å": "Mo 0.000 0.000 0.000; C -0.675 2.126 1.977; N 0.197 1.696 0.908; C 1.407 2.483 0.855; H -1.002 3.164 1.826; H -0.179 2.082 2.957; H -1.565 1.496 2.016; H 2.061 2.119 0.060; H 1.965 2.449 1.802; H 1.183 3.540 0.649; C 0.157 -1.987 2.215; N 0.817 -1.376 1.085; C 2.239 -1.632 1.092; H -0.909 -1.752 2.205; H 0.575 -1.644 3.173; H 0.261 -3.081 2.190; H 2.447 -2.708 1.011; H 2.717 -1.133 0.247; H 2.718 -1.278 2.016; C 0.807 1.239 -2.587; N 0.858 0.075 -1.731; C 1.284 -1.101 -2.453; H 0.139 1.090 -3.448; H 0.452 2.106 -2.027; H 1.802 1.479 -2.986; H 0.631 -1.320 -3.311; H 1.284 -1.971 -1.794; H 2.303 -0.977 -2.846; C -2.850 0.606 -0.617; N -1.874 -0.397 -0.261; C -2.374 -1.734 -0.484; H -2.437 1.605 -0.468; H -3.752 0.518 0.005; H -3.170 0.519 -1.665; H -1.608 -2.472 -0.237; H -2.679 -1.893 -1.529; H -3.252 -1.938 0.144"}}, {"species": "H2O", "name": "water", "formula": "H2O", "smiles": "O", "spin": "singlet"}, {"species": "Mo(NMe2)3(OH)", "name": "tris(dimethylamido)(hydroxo)molybdenum", "formula": "C6H19MoN3O", "spin": "singlet", "spins_tried": ["singlet", "triplet"], "electronic_energies_of_other_low_spins_over_this_one_kJ_per_mol": {"triplet": {"ωB97M-V": 38.2, "PBE0-D3(BJ)": 28.3, "r²SCAN-D4": 19.5, "ωB97M(2)": 46.5}}, "starts_relaxed": {"by the learned potential": 70, "by DFT, until clearly higher": 6}, "in_PBE0-D3(BJ)": {"bonds_to_the_centre": [{"ligand": "NMe2", "count": 1, "distances_Å": {"Mo–N": 1.912}, "bond_order": 1.11, "relaxed_force_constant_N_per_m": 366, "ligand's_intrinsic_charge_e": -0.22}, {"ligand": "NMe2", "count": 2, "distances_Å": {"Mo–N": 1.925}, "bond_order": 1.0, "relaxed_force_constant_N_per_m": 341, "ligand's_intrinsic_charge_e": -0.25}, {"ligand": "OH", "count": 1, "distances_Å": {"Mo–O": 1.913}, "bond_order": 0.85, "relaxed_force_constant_N_per_m": 333, "ligand's_intrinsic_charge_e": -0.44}], "angles_degrees": {"N–Mo–N": [106, 107], "N–Mo–O": [106, 114, 117]}, "centre's_charge_e": {"intrinsic": 1.2, "Bader": 1.96}, "dipole_moment_D": 1.49, "highest_filled_level_eV": -4.13, "orbital_gap_eV": 3.74, "zero_point_energy_kJ_per_mol": 679.2, "entropy_at_298_K_J_per_mol_K": 544, "strongest_harmonic_infrared_bands_[cm⁻¹,km/mol]": [[647, 174], [975, 238], [2975, 306], [2981, 344], [3018, 214]], "atoms_Å": "Mo 0.000 0.000 0.000; C -2.093 -2.069 -0.276; N -0.949 -1.412 -0.874; C -0.852 -1.722 -2.285; H -3.031 -1.774 -0.766; H -2.009 -3.161 -0.363; H -2.165 -1.815 0.781; H -0.698 -2.798 -2.446; H -0.018 -1.185 -2.736; H -1.770 -1.443 -2.821; C 0.622 0.434 2.816; N 0.242 -0.550 1.829; C 0.410 -1.901 2.309; H 1.657 0.300 3.159; H 0.522 1.443 2.405; H -0.029 0.380 3.699; H 0.135 -2.615 1.533; H -0.223 -2.089 3.187; H 1.449 -2.102 2.607; C 2.627 1.153 -0.551; N 1.751 0.032 -0.813; C 2.473 -1.077 -1.393; H 2.076 1.964 -0.066; H 3.048 1.556 -1.482; H 3.470 0.876 0.098; H 1.814 -1.933 -1.528; H 2.895 -0.810 -2.371; H 3.311 -1.391 -0.754; O -1.084 1.562 -0.207; H -1.109 2.004 -1.060"}}, {"species": "HNMe2", "name": "dimethylamine", "formula": "C2H7N", "smiles": "CNC", "spin": "singlet"}], "run_times": ["search over shapes, conformers and spins, with the learned potential OrbMol-v2, 4 runs (3 to 37 atoms): 13 to 682 s each on 4 vCPUs (AMD EPYC).", "PBE0-D3(BJ) relaxations and vibrations, in the DFT code, 2 runs (30 to 37 atoms): 632 to 1,985 s each on 16 vCPUs (AMD EPYC).", "single points in four functionals, with PBE0's charges and bond orders, in the DFT code, 4 runs (30 to 40 atoms): 297 to 1,220 s each on 16 vCPUs (AMD EPYC).", "PBE0-D3(BJ) relaxations and vibrations, in the DFT code, 2 runs (3 to 10 atoms): 7 to 17 s each on 4 vCPUs (AMD EPYC).", "single points in four functionals, with PBE0's charges and bond orders, in the DFT code, 2 runs (3 to 10 atoms): 13 to 28 s each on 4 vCPUs (AMD EPYC).", "PBE0 single points without and with spin–orbit coupling, in the DFT code, 2 runs (37 to 40 atoms): 47 to 58 s each on 16 vCPUs (AMD EPYC).", "CCSD(T) in a triple-zeta basis, and MP2 in a quadruple-zeta one, in the DFT code (37 atoms): 135 s on one H100.", "PBE0 single points without and with spin–orbit coupling, in the DFT code, 2 runs (3 to 10 atoms): 3 to 4 s each on 4 vCPUs (AMD EPYC).", "CCSD(T) in a triple-zeta basis, and MP2 in a quadruple-zeta one, in the DFT code (3 atoms): 3 s on 4 vCPUs (AMD EPYC).", "PBE0 single points without and with spin–orbit coupling, in the DFT code (30 atoms): 66 s on 8 vCPUs (AMD EPYC).", "CCSD(T) in a triple-zeta basis, and MP2 in a quadruple-zeta one, in the DFT code, 2 runs (30 to 40 atoms): 63 to 168 s each on one H200.", "CCSD(T) in a triple-zeta basis, and MP2 in a quadruple-zeta one, in the DFT code (10 atoms): 11 s on 8 vCPUs (AMD EPYC).", "search for the saddle point, with the learned potential OrbMol-v2 (40 atoms): 1,559 s on 4 vCPUs (AMD EPYC).", "PBE0-D3(BJ) saddle search and vibrations, in the DFT code (40 atoms): 1,003 s on 16 vCPUs (AMD EPYC)."]}